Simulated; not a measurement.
{"formula": "Rb3Cu2VCl9", "space_group": "P-3m1", "property": "orbital make-up of the electronic states", "method": {"name": "r²SCAN+U+rVV10 (U = 1 eV on V), with Löwdin's projections of the states", "program": "our DFT code", "known_error": "In our tests on eleven compounds of Cr to Ni, VASP's U, which acts on other orbitals than our DFT code's, gave the d states 1 to 9 points more of the valence edge, in one made the lowest empty state another band's, and moved the d states' centre up by up to 0.4 eV and the anion's p down by up to 0.6 in the five where those were compared, while another choice of orbitals often changes a share by 10 to 60% of itself."}, "notes": ["Our DFT code projects the states on free atoms' orbitals, made orthogonal by Löwdin's method, and our own script averages over energy, so counts and shares are approximate.", "A shell's centre is the mean energy of the middle 80% of its filled states, over all its element's atoms, and its marks are the means around their 10% and 90% points. Its count includes its share of the bonds, so a formally empty shell has one too.", "Energies are from the Fermi level, and states are counted down to −12 eV, or −17 for Rb 4p, V 3d and Cl 3p. A shell may have gaps between its marks, so its centre is a mean and needn't be a level. Weight in a distant band can pull a mark far out, and the centre too.", "The U lowers the filled states of the shell that it acts on and raises the empty ones, so these figures depend on its size.", "Densities of states are of both spins, and are converged to about 5%, except beside narrow peaks and in dips. Those at the Fermi level are averaged over about 0.1 eV, so beside a steep edge they take in its tail.", "The empty d shell of Rb isn't projected on, though those of Ca, Sr and Ba are. So the other atoms' figures take in part of that weight, and can read up to about a fifth higher than they would beside one of those three.", "The rest of the states lies in shells that aren't named, such as most elements' outer s, or in no orbital, as between the atoms. Most metals' empty p shells aren't projected on, so their neighbours' counts and shares take in part of that weight.", "These states are calculated without spin–orbit coupling, which would split Rb 4p.", "The remaining notes are on the crystal's structure and ground state.", "r²SCAN binds monovalent Cu in halides too weakly against divalent Cu and the metal, by 0.3 to 0.5 eV for each Cu atom in our tests against measurement. So it makes the real CuCl, CuBr and CuI unstable, and halides with less Cu too stable.", "r²SCAN+U+rVV10 can choose the wrong magnetic order, or give one to a crystal that really has none."], "caution": "The crystal's structure or ground state is in some doubt; see the notes after the results.", "structure": {"cell": {"a": 6.905, "c": 8.481}, "sites": [["Rb", "1a", 0, 0, 0], ["Rb", "2d", "1/3", "2/3", 0.3285], ["Cu", "2d", "1/3", "2/3", 0.8517], ["V", "1b", 0, 0, 0.5], ["Cl", "3e", 0.5, 0, 0], ["Cl", "6i", 0.1645, 0.8355, 0.662]], "relaxed_in": "r²SCAN+U+rVV10 (U = 1 eV on V)", "starting_structure": "a calculated one from the Alexandria database"}, "values": {"filled_shells": {"Rb 4p": {"electrons_per_atom": 6.0, "centre_eV": -10.15, "lower_mark_eV": -10.2, "upper_mark_eV": -10.1}, "Cu 3d": {"electrons_per_atom": 9.6, "centre_eV": -1.94, "lower_mark_eV": -4.0, "upper_mark_eV": -0.9}, "V 3d": {"electrons_per_atom": 3.4, "centre_eV": -2.86, "lower_mark_eV": -5.9, "upper_mark_eV": -1.1}, "Cl 3p": {"electrons_per_atom": 5.6, "centre_eV": -3.35, "lower_mark_eV": -5.1, "upper_mark_eV": -1.8}}, "states_at_the_fermi_level_per_eV_per_atom": 0.16, "mean_states_per_eV_per_atom_in_ranges_from_the_fermi_level": {"−1.5 to 0 eV": 0.46, "−0.3 to 0 eV": 0.065, "0 to 0.3 eV": 0.22, "0 to 1.5 eV": 0.092}, "shares_at_the_fermi_level_percent": {"Cu 3d": 61, "Cl 3p": 34, "V 3d": 3, "the rest": 3}, "states_at_the_fermi_level_per_eV_per_atom_of_its_element": {"Cu 3d": 0.75, "V 3d": 0.066, "Cl 3p": 0.092}}, "ground_state": {"method": "r²SCAN+U+rVV10", "program": "our DFT code", "energy_above_hull_meV_per_atom": 6, "magnetic_order": "ferromagnetic"}, "notes_on_the_results": {"notes": ["Within 1.5 eV of the Fermi level the density of states, per eV and atom and averaged over about 0.1 eV, is highest (1.60) at the lower end of that range. Unaveraged, it is under 0.002, as in a gap or a very light band, from about +0.60 to +1.35 eV.", "The remaining notes are on the crystal's structure and ground state.", "The electrons with a U may settle in several states, and this is the lowest that a search found in this cell.", "The crystal comes out as a metal with its U, which suits insulators: a U favours moments, and an order of charges or orbitals that would open a gap can be missed."]}, "run_times": {"this_property": ["Our DFT code, r²SCAN+U+rVV10 single point with density of states (15 atoms, 180 k-points, 968-point k-mesh for the density of states, spin-polarised): 87 s on 16 vCPUs (Intel Xeon)."]}}